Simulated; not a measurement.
{"formula": "Mg3SeS2", "space_group": "Immm", "property": "lattice thermal conductivity", "of": {"temperature_K": 300}, "method": {"name": "the phonons' Boltzmann equation with three-phonon, four-phonon and isotope scattering, and wave-like tunnelling between branches, on forces from r²SCAN", "program": "The DFT code, phono3py 4.13 and FourPhonon 1.3, with our own scripts for the force constants", "known_error": "In our test of r²SCAN near 300 K on 44 crystals that are bonded in three dimensions, it lay typically 13% above single crystals' measured values and 50% above polycrystals', and one in ten was off by a factor of 2."}, "notes": ["Se and S are ordered here on sites with like surroundings, over which a real sample may mix them at random. The conductivity is the ordered model's. Scattering by disorder is left out, so the disordered alloy's may be several times lower, above all where it mixes unlike masses.", "The conductivity is a mean over directions, for the perfect lattice as it is at 0 K, whether or not that survives to this temperature.", "The force constants were fitted to the forces in 156 randomly displaced supercells, with Born charges found by perturbation theory with r²SCAN.", "The strongest bonds set the cubic forces' share, which says little of a loosely held atom.", "The carriers' medians are weighted by the heat that each mode carries, and that of the free path needn't be the product of the other two. These medians follow whichever modes still carry the heat, so more scattering can raise them.", "Branches are counted from the lowest at each wavevector.", "The phonons' mesh has 2,210 wavevectors, and a listed mode's share of the heat is that of all its equivalent wavevectors together. The modes nearest Γ also stand for the longer waves that the mesh misses, so their shares, and those of the lowest frequencies, depend on the mesh.", "Tunnelling between branches is in the conductivity, and is left out of the shares of the heat and of the medians.", "The grains' walls are taken to scatter every phonon. The values by axis within one grain have the bulk crystal's tunnelling.", "An element's sites are numbered in the order in which the structure lists them.", "Wavevectors q are in the reciprocal axes of the conventional cell.", "The remaining notes are on the crystal's structure and ground state.", "The gap in r²SCAN is typically 20 to 30% too narrow, by our tests."], "structure": {"cell": {"a": 3.74, "b": 5.302, "c": 11.236}, "sites": [["Mg", "2a", 0, 0, 0], ["Mg", "4i", 0, 0, 0.3254], ["Se", "2d", 0.5, 0, 0.5], ["S", "4j", 0.5, 0, 0.1665]], "relaxed_in": "r²SCAN", "starting_structure": "a calculated one from the Alexandria database"}, "values": {"conductivity_W_per_m_K": 6.2, "conductivity_by_axis_W_per_m_K": {"a": 6.7, "b": 6.3, "c": 5.5}, "isotopically_pure_conductivity_W_per_m_K": 6.3, "conductivity_in_100_nm_grains_W_per_m_K": 3.7, "conductivity_by_axis_within_one_100_nm_grain_W_per_m_K": {"a": 4.2, "b": 3.8, "c": 3.2}, "frequency_below_which_heat_is_carried_in_100_nm_grains_cm-1": {"50%": 105, "90%": 241}, "percent_of_heat_by_the_lowest_three_branches_in_100_nm_grains": 63, "lattice_thermal_diffusivity_mm2_per_s": 3.0, "isochoric_heat_capacity_MJ_per_m3_K": 2.05, "heat_carriers": {"median_free_path_nm": 35, "median_speed_km_per_s": 3.6, "median_lifetime_ps": 8.8, "percent_of_heat_capacity_that_carries_half_the_heat": 0.55}, "frequency_below_which_heat_is_carried_cm-1": {"50%": 66, "90%": 194}, "percent_of_heat_by_frequency_cm-1": {"0 to 50": 38, "50 to 100": 29, "100 to 150": 15, "150 to 200": 9, "200 to 250": 4, "250 to 300": 3, "over 300": 2}, "percent_of_heat_by_branch": {"1": 21, "2": 40, "3": 18, "4": 3, "5": 3, "6": 2, "7 to 18": 14}, "modes_that_carry_the_most_heat": [{"branch": 2, "at": "q = (1/17, 0, 0)", "equivalent_wavevectors": 2, "frequency_cm-1": 22, "speed_km_per_s": 4.1, "lifetime_ps": 290, "percent_of_heat": 4.9}, {"branch": 2, "at": "q = (0, 1/13, 0)", "equivalent_wavevectors": 2, "frequency_cm-1": 20, "speed_km_per_s": 4.0, "lifetime_ps": 320, "percent_of_heat": 4.7}, {"branch": 1, "at": "q = (0, 1/13, 0)", "equivalent_wavevectors": 2, "frequency_cm-1": 20, "speed_km_per_s": 4.0, "lifetime_ps": 290, "percent_of_heat": 4.3}, {"branch": 2, "at": "q = (0, 0, 1/5)", "equivalent_wavevectors": 2, "frequency_cm-1": 24, "speed_km_per_s": 4.0, "lifetime_ps": 200, "percent_of_heat": 3.8}, {"branch": 2, "at": "q = (1/17, 0, 1/5)", "equivalent_wavevectors": 4, "frequency_cm-1": 32, "speed_km_per_s": 3.9, "lifetime_ps": 120, "percent_of_heat": 3.5}, {"branch": 1, "at": "q = (1/17, 0, 1/5)", "equivalent_wavevectors": 4, "frequency_cm-1": 32, "speed_km_per_s": 3.9, "lifetime_ps": 110, "percent_of_heat": 3.2}, {"branch": 2, "at": "q = (1/17, 1/13, 1/5)", "equivalent_wavevectors": 8, "frequency_cm-1": 38, "speed_km_per_s": 4.0, "lifetime_ps": 40, "percent_of_heat": 2.0}, {"branch": 3, "at": "q = (0, 1/13, 1/5)", "equivalent_wavevectors": 4, "frequency_cm-1": 51, "speed_km_per_s": 6.5, "lifetime_ps": 26, "percent_of_heat": 2.0}], "heat_capacity_weighted_anharmonic_linewidth_percent_of_frequency": 2.2, "cubic_forces_at_classical_thermal_displacements_percent_of_harmonic": 19, "four_phonon_percent_of_heat_carrying_phonons_scattering": 11, "tunnelling_percent_of_conductivity": 4}, "ground_state": {"method": "r²SCAN", "program": "dft", "energy_above_hull_meV_per_atom": 15, "magnetic_order": "none"}, "notes_on_the_results": {"notes": ["The conductivity would be 16% higher without four-phonon scattering, and unchanged in the relaxation-time approximation.", "Our own correction for the longest sound waves, which phono3py's mesh samples poorly, gives 13% of the conductivity.", "Tunnelling isn't calculated again for the mean values without four-phonon scattering, with one isotope of each element and in grains, but is held at 0.27 W/(m K).", "By the fitted force constants, the lowest optical mode at Γ is 126 cm⁻¹, moving the atoms mostly along a, with 48% of its kinetic energy on Se, 39% on Mg (39% on Mg1) and 13% on S; and the lowest mode of the waves that double the cell, at the zone-boundary point q = (0, 0, 1), is 92 cm⁻¹, moving the atoms mostly along a, with 89% of its kinetic energy on Se and 10% on Mg.", "A separate calculation of its harmonic spectrum, by frozen waves, found no imaginary mode at its own wavevectors."]}, "run_times": {"this_property": ["Drawing of randomly displaced supercells: 1 s on 4 vCPUs (Intel Xeon).", "r²SCAN single point, 150 runs: from 8 s (18 atoms, 18 k-points) to 51 s (30 atoms, 15 k-points) on 4 vCPUs (AMD EPYC), summing to 44 min.", "r²SCAN single point, 10 runs (30 atoms): from 8 s (18 k-points) to 21 s (36 k-points) on 16 vCPUs, summing to 2.1 min.", "r²SCAN DFPT permittivity and Born charges with their ground state (6 atoms, 135 k-points, further k-points of its own for the field's response): 29 s on 4 vCPUs (AMD EPYC).", "phono3py and FourPhonon, phonon Boltzmann transport with three-phonon scattering and randomly sampled four-phonon processes, after a fit of force constants to given forces (6 atoms, 2,210 three-phonon q-points): 6.8 min on 16 vCPUs (AMD EPYC).", "Together these used 5.3 vCPU-hours."]}}